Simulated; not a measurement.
{"material": "amorphous Al₆₈Sr₃₂ oxide", "family": "silicate glasses and oxynitrides", "design": {"base": "Al", "second": "Sr", "second_percent": 32, "third": null, "third_percent": 0, "fourth": null, "fourth_percent": 0, "nitrogen": 0}, "nominal_atomic_percent": {"Al": 29.06, "O": 57.26, "Sr": 13.68}, "method": "One cell of this glass, which learned potentials quenched from the melt and DFT then relaxed. One cell's values scatter about the glass's. Springs kept the hot anions from pairing. So fast a quench leaves more disorder than a real glass has, and the composition may really crystallise or unmix. VASP then calculated the cells in r²SCAN+rVV10 at one k-point, without spin. A cell counts as relaxed if no force is over 0.15 eV/Å. A learned potential proposes how the ions follow a strain or a field, and directions in which it slides are pinned. That can leave one cell's modulus a fifth too high. The moduli are Voigt's averages, an upper bound. Neighbours are counted within 1.32 times the cation's usual distance to its three nearest anions, and their means are over the cations. The mean bond length averages each kind of bond's median. The formation energy is from the elements' crystals and molecules, whose runs had their own cutoff and k-meshes, with no correction. The electrons' responses are plain r²SCAN's. The spectrum is of independent electrons on a finer mesh, with the empty bands raised by HSE06's shift. Tauc's line is fitted where α is 30,000 to 200,000 per cm, and no gap is given where it ends well below the cells' lowest transitions. The index is at 633 nm, from ε∞ in a finite field, with that spectrum's dispersion.", "check_against_measurements": {"summary": "Against measurements on dense films and bulk glasses of oxides and oxynitrides, this method's mean error, and its root-mean-square error in a change, were: density 1% low and 5% (45 cases); Young's modulus 18% low and 21% (29 cases); index 1% high and 3% (34 cases); dielectric constant κ 3% low and 37% (76 cases); Tauc gap 13% low and 23% (31 cases, and 1 with no value). Over amorphous materials of all sorts, they were 1% high and 2% for 50 bond lengths, and 1% high and 13% for 53 coordination numbers. No formation energy or thermal conductivity was compared.", "properties": {"density": {"bar": "met", "least_change_taken_as_resolved": "12%"}, "Young's modulus": {"bar": "missed, with an error in a change of 21% (23% among films), against a bar of 11% and 64% for predicting no change", "least_change_taken_as_resolved": "26%"}, "refractive index": {"bar": "missed, with an error in a change of 4.1% among films, against a bar of 3.5% and 19% for predicting no change", "least_change_taken_as_resolved": "7%"}, "dielectric constant κ": {"bar": "missed, with an error in a change of 37% (45% among films), against a bar of 15% and 90% for predicting no change", "least_change_taken_as_resolved": "57%"}, "Tauc gap": {"bar": "missed, with an error in a change of 23%, against a bar of 9% and 39% for predicting no change", "least_change_taken_as_resolved": "26%"}, "mean bond length": {"bar": "missed, with an error in a change of 2.7% among films, against a bar of 2% and 22% for predicting no change", "least_change_taken_as_resolved": "4%"}, "mean coordination number": {"bar": "missed, with an error in a change of 13% (15% among films), against a bar of 10% and 69% for predicting no change", "least_change_taken_as_resolved": "17%"}}}, "atoms_in_the_cell": {"Al": 30, "O": 59, "Sr": 14}, "density_g_per_cm3": 3.429, "youngs_modulus_gpa": 83.632, "mean_coordination": 4.841, "mean_bond_length_angstrom": 2.114, "formation_energy_ev_per_atom": -3.266, "bulk_modulus_gpa": 68.282, "shear_modulus_gpa": 32.269, "failures": [], "structure_from_the_learned_potential": {"cubic_cell_side_angstrom": 11.31, "positions_angstrom": {"Al": [[9.24, 5.977, 0.88], [5.985, 0.019, 7.024], [1.674, 7.274, 8.963], [9.59, 1.244, 1.019], [6.105, 2.405, 8.073], [6.911, 4.15, 4.483], [3.903, 3.485, 3.887], [3.523, 5.963, 2.204], [9.69, 3.518, 2.916], [5.06, 0.238, 10.15], [6.244, 5.337, 1.201], [2.005, 4.327, 9.529], [9.653, 8.692, 11.168], [5.562, 8.174, 7.197], [5.589, 1.796, 4.98], [3.4, 10.052, 7.978], [10.457, 3.759, 10.456], [6.543, 10.351, 3.915], [0.728, 3.637, 4.777], [0.078, 2.429, 8.02], [3.97, 8.247, 4.431], [9.539, 7.734, 8.442], [1.659, 10.349, 5.04], [9.925, 5.676, 4.088], [8.248, 9.671, 6.22], [0.895, 6.459, 0.371], [7.263, 10.478, 0.847], [8.04, 6.761, 6.038], [0.667, 1.065, 2.853], [4.767, 3.36, 10.497]], "O": [[1.837, 1.053, 1.549], [7.166, 2.351, 4.491], [8.984, 4.155, 4.438], [7.61, 6.454, 1.161], [10.699, 2.172, 11.229], [4.308, 7.781, 6.08], [9.074, 7.081, 4.597], [4.42, 1.804, 3.639], [3.773, 4.213, 2.353], [6.866, 5.636, 5.481], [9.983, 5.207, 2.351], [8.934, 6.365, 7.474], [0.633, 4.811, 10.725], [3.205, 4.056, 10.721], [5.591, 6.981, 8.459], [1.825, 5.993, 1.74], [5.768, 11.293, 5.166], [0.166, 2.883, 6.285], [8.536, 9.277, 1.12], [10.56, 7.236, 0.65], [1.562, 0.627, 4.285], [11.301, 7.459, 8.457], [4.872, 6.471, 1.141], [3.483, 11.027, 9.461], [2.602, 8.601, 8.399], [8.155, 9.905, 4.476], [7.666, 2.981, 7.719], [5.839, 10.217, 11.067], [7.122, 8.27, 6.338], [8.197, 0.542, 0.206], [5.151, 1.651, 6.745], [1.674, 2.801, 8.676], [8.813, 2.49, 1.946], [2.449, 10.732, 6.655], [2.115, 5.64, 8.348], [0.034, 2.81, 3.308], [10.91, 0.802, 8.22], [5.143, 9.865, 7.604], [4.842, 1.692, 11.11], [7.746, 11.199, 6.91], [5.368, 9.074, 3.675], [9.342, 9.187, 7.482], [9.172, 4.764, 10.965], [3.958, 6.671, 3.714], [5.107, 3.629, 8.774], [10.369, 3.643, 8.723], [10.541, 0.292, 2.198], [1.969, 7.348, 10.665], [0.133, 5.286, 4.805], [6.137, 4.138, 11.277], [6.572, 4.616, 2.8], [2.704, 9.385, 4.047], [6.525, 11.101, 2.336], [5.16, 3.739, 5.097], [2.448, 3.59, 4.852], [8.755, 7.783, 9.961], [0.06, 9.755, 5.268], [10.611, 9.959, 10.415], [6.146, 0.756, 8.819]], "Sr": [[10.105, 9.357, 3.252], [2.663, 1.799, 6.52], [4.359, 5.433, 6.759], [7.455, 5.124, 9.18], [1.082, 0.339, 10.603], [0.287, 9.848, 7.657], [6.454, 2.232, 1.751], [1.796, 3.493, 1.278], [8.963, 1.965, 6.016], [4.571, 7.955, 10.511], [8.773, 0.033, 9.194], [6.644, 7.141, 3.335], [3.745, 11.099, 2.586], [11.157, 5.386, 7.197]]}}, "structure_relaxed_by_dft": {"cubic_cell_side_angstrom": 11.3, "positions_angstrom": {"Al": [[9.229, 5.965, 0.879], [5.993, 0.014, 7.016], [1.676, 7.273, 8.958], [9.573, 1.241, 1.004], [6.071, 2.407, 8.086], [6.92, 4.142, 4.482], [3.912, 3.476, 3.885], [3.508, 5.944, 2.206], [9.676, 3.504, 2.916], [5.041, 0.242, 10.14], [6.237, 5.329, 1.205], [2.009, 4.337, 9.531], [9.624, 8.681, 11.162], [5.569, 8.162, 7.179], [5.601, 1.788, 4.978], [3.406, 10.042, 7.959], [10.438, 3.763, 10.433], [6.532, 10.34, 3.901], [0.745, 3.61, 4.777], [0.092, 2.422, 8.026], [3.965, 8.236, 4.417], [9.533, 7.729, 8.435], [1.661, 10.351, 5.029], [9.939, 5.671, 4.08], [8.262, 9.67, 6.203], [0.886, 6.457, 0.369], [7.236, 10.466, 0.844], [8.038, 6.752, 6.033], [0.665, 1.062, 2.841], [4.741, 3.363, 10.498]], "O": [[1.835, 1.054, 1.533], [7.188, 2.343, 4.513], [8.975, 4.162, 4.435], [7.601, 6.444, 1.162], [10.682, 2.178, 11.212], [4.31, 7.781, 6.067], [9.075, 7.07, 4.596], [4.442, 1.8, 3.628], [3.756, 4.194, 2.347], [6.86, 5.63, 5.479], [9.977, 5.193, 2.344], [8.936, 6.359, 7.467], [0.623, 4.819, 10.707], [3.196, 4.088, 10.738], [5.598, 6.958, 8.434], [1.81, 5.991, 1.743], [5.772, 11.274, 5.165], [0.189, 2.867, 6.291], [8.503, 9.259, 1.128], [10.543, 7.231, 0.645], [1.575, 0.633, 4.263], [11.293, 7.456, 8.46], [4.86, 6.456, 1.147], [3.472, 11.047, 9.42], [2.612, 8.59, 8.385], [8.142, 9.88, 4.456], [7.623, 3.021, 7.751], [5.81, 10.206, 11.056], [7.132, 8.266, 6.329], [8.176, 0.536, 0.196], [5.159, 1.643, 6.741], [1.676, 2.797, 8.708], [8.798, 2.482, 1.937], [2.453, 10.724, 6.637], [2.117, 5.64, 8.343], [0.032, 2.795, 3.307], [10.899, 0.798, 8.225], [5.151, 9.85, 7.602], [4.821, 1.695, 11.104], [7.755, 11.2, 6.896], [5.36, 9.061, 3.653], [9.342, 9.182, 7.477], [9.156, 4.767, 10.943], [3.953, 6.652, 3.716], [5.042, 3.614, 8.767], [10.36, 3.641, 8.699], [10.54, 0.284, 2.166], [1.973, 7.344, 10.661], [0.146, 5.255, 4.805], [6.122, 4.139, 11.261], [6.569, 4.602, 2.797], [2.701, 9.379, 4.036], [6.504, 11.102, 2.329], [5.173, 3.722, 5.091], [2.466, 3.574, 4.868], [8.734, 7.778, 9.947], [0.055, 9.764, 5.261], [10.578, 9.953, 10.413], [6.142, 0.752, 8.816]], "Sr": [[10.099, 9.344, 3.235], [2.684, 1.806, 6.557], [4.341, 5.426, 6.72], [7.437, 5.141, 9.174], [1.075, 0.344, 10.592], [0.295, 9.846, 7.654], [6.437, 2.228, 1.75], [1.779, 3.487, 1.276], [8.954, 2.026, 6.095], [4.588, 7.901, 10.483], [8.761, 0.017, 9.185], [6.663, 7.144, 3.332], [3.734, 11.104, 2.571], [11.154, 5.381, 7.187]]}}, "run_times": ["melt and quench on the learned potential PET-MAD-S 1.6 (with VASP's single points, to correct its pressure), 6 runs (98 to 103 atoms): 6,741 to 10,944 s each on 4 vCPUs (AMD EPYC).", "r²SCAN+rVV10 relaxation in VASP, 6 runs (98 to 103 atoms): 309 to 832 s each on 16 vCPUs (AMD EPYC, Intel Xeon).", "r²SCAN response to a field in VASP, 4 runs (103 atoms): 737 to 1,138 s each on 16 vCPUs (AMD EPYC, Intel Xeon).", "r²SCAN+rVV10 force constants in VASP, 4 runs (103 atoms): 472 to 678 s each on 16 vCPUs (AMD EPYC, Intel Xeon).", "r²SCAN+rVV10 elastic constants in VASP, 6 runs (98 to 103 atoms): 952 to 1,231 s each on 16 vCPUs (AMD EPYC, Intel Xeon).", "HSE06 levels in VASP, 4 runs (103 atoms): 147 to 329 s each on 16 vCPUs (AMD EPYC, Intel Xeon).", "r²SCAN optical spectrum in VASP, 4 runs (103 atoms): 667 to 944 s each on 16 vCPUs (AMD EPYC, Intel Xeon)."]}